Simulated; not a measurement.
{"formula": "FePdBr5", "space_group": "C2/c", "property": "refractive index and optical absorption", "method": {"name": "r²SCAN+U+rVV10 by independent particles, moved to HSE06's gap, without excitons, local fields, phonons or spin–orbit coupling", "program": "dft", "known_error": "We have no test on magnets, and in our tests on 54 other crystals with direct gaps over 1.2 eV, it missed the refractive index measured below the gap by 3% on average."}, "notes": ["The onsets share the error of HSE06's gap. In our tests on 44 magnetic insulators of 3d metals, HSE06 missed the measured gap, mostly an edge of absorption, by 0.7 eV on average, and was usually too wide.", "The remaining notes are on the crystal's structure and ground state.", "In our tests on five chlorides and bromides, the gap in r²SCAN with a U was up to 1.5 eV too narrow.", "r²SCAN+U+rVV10 can choose the wrong magnetic order, or give one to a crystal that really has none."], "caution": "Some of these results are doubtful; see the notes after them.", "values": {"refractive_index_at_long_wavelengths": 2.35, "electronic_permittivity": 5.55, "refractive_index_at_589_nm": 2.99, "refractive_index_at_589_nm_by_polarisation": {"along b": 2.48, "at 13° from a": 2.95, "at 13° from c": 3.47}, "birefringence_at_long_wavelengths": 0.39, "birefringence_at_589_nm": 0.991, "abbe_number": null, "onset_of_direct_absorption_at_1_per_μm_eV": 1.78, "onset_above_band_gap_eV": 0.26, "onset_of_direct_absorption_at_10_per_μm_eV": 2.23, "direct_absorption_at_589_nm_per_μm": 5.6, "efficiency_of_an_ideal_solar_cell_0.5_μm_thick_by_direct_absorption_percent": 24.4}, "structure": {"cell": {"a": 9.07, "b": 11.948, "c": 8.846, "beta": 116.34}, "sites": [["Fe", "4e", 0, 0.3963, 0.25], ["Pd", "4a", 0, 0, 0], ["Br", "4e", 0, 0.9067, 0.25], ["Br", "8f", 0.0123, 0.2838, 0.4657], ["Br", "8f", 0.2079, 0.4565, 0.8379]], "relaxed_in": "r²SCAN+U+rVV10 (U = 2.5 eV on Fe)", "starting_structure": "a calculated one from the Alexandria database"}, "ground_state": {"method": "r²SCAN+U+rVV10", "program": "dft", "energy_above_hull_meV_per_atom": 126, "magnetic_order": "antiferromagnetic"}, "notes_on_the_results": {"notes": ["Every transition is moved up by 0.80 eV, which makes the least direct gap 1.52 eV, as in HSE06. That is also its band gap.", "The transition across r²SCAN+U+rVV10's least direct gap is forbidden or nearly so: its Kane energy 2|p|²/m is under 0.01 eV. The first transition at that point whose mean Kane energy is 1 eV or more lies 2.76 eV higher.", "Some polarisation reaches 1 per μm at 1.72 eV, and at 1.87 eV all of them do, a spread of 0.15 eV. The first polarisation lies at 9° from c and the last at 17° from c, 8° apart.", "Up to 9 eV, the mean ε₂, smoothed by 0.1 eV, has a peak of 6.4 at 2.8 eV.", "Light of 589 nm lies above the direct gap, so the index there is the real part of a complex one, which we haven't tested and which can change fast with the wavelength. The mean index rises by 0.0059 from 656 to 486 nm, for an Abbe number of 336.5, which doesn't count, since the crystal absorbs at or near those wavelengths.", "Sunlight (AM1.5G) offers 28.4 mA/cm² above the band gap of 1.52 eV, of which a film 500 nm thick on a mirror, with no reflection at its front, absorbs 21.8. With only the radiative loss of a perfect absorber with that gap, a film's efficiency would be 24.4%. That is as uncertain as the absorption near the edge.", "The shift exceeds the gap that it corrects, so the strength of the absorption near the edge is uncertain. Where that absorption is strong, the index is uncertain too, even at long wavelengths. In a magnet one shift for all transitions is crude, and those within an ion's own shell, which colour many such crystals, are missing. Local fields would lower the index and the absorption most for light polarised perpendicular to its layers. In our tests on four layered semiconductors, that index less the one within the layers was 0.2 to 0.6 too high, so a large birefringence may be half the real one, and a small one many times too small or of the wrong sign.", "The remaining notes are on the crystal's structure and ground state.", "The crystal's relaxation moved far from the starting structure."]}, "run_times": {"this_property": ["HSE06 single point with band energies (28 atoms, 10 k-points, bands at 6 k-points, spin-polarised): 41 s on 32 vCPUs (AMD EPYC).", "r²SCAN+U+rVV10 single point with independent-particle optics (28 atoms, 48 k-points, 24-point k-mesh for the optics, 327 bands, k·p interpolation between the k-points, spin-polarised): 2.3 min on 16 vCPUs (AMD EPYC).", "r²SCAN+U+rVV10 single point with independent-particle optics (28 atoms, 48 k-points, 1 k-point for the optics, 85 empty bands, spin-polarised): 94 s on 16 vCPUs (AMD EPYC).", "Together these used 84 vCPU-minutes."]}}